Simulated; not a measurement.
{"film": "amorphous In–Ga oxide (In:Ga = 1:5)", "defect": "one added H", "series": "Added H atoms in amorphous In–Ga oxide (In:Ga = 1:5), from site to site", "method": "Plane-wave PAW DFT in our DFT code, at the one k-point (¼, ¼, ¼) and at the film's own fixed lattice. r²SCAN found the structures, with the middle of a smooth cutoff at 330 eV in the searches and then at 540 eV. HSE06, DD-PBE0 and HISS are single points at those structures, at 510 eV. DD-PBE0 has 1/ε∞ = 0.298 of exact exchange, by the film's calculated ε∞, and HISS is a double range-separated hybrid. An even number of electrons was relaxed without spin, and then tested for a lower magnetic state in r²SCAN, but in the hybrids only at saddles with a narrow gap. \"HSE06, relaxed\" is no single point, but has each structure converged again in HSE06. At each charge DFT relaxed starting structures about the site, and for a full shell that stayed there a learned potential proposed more. The lowest form at the site was taken, which needn't be the lowest in the cell. Where hops were searched, it then settled, step by step, into any lower minimum that it reaches with its electrons kept, either over less than 0.2 eV or, if that minimum is no hop away, by a way no higher than its lowest hop. Values are for the settled form unless they say otherwise. H was searched throughout one sphere, of radius 3.5 Å about an O, so its forms lie at different places. At +1 it's a hydroxyl. At −1 it was searched as H⁻ on metal, and separately as a hydroxyl beside two electrons that metals trap within 4.2 Å of the H, and a level takes the lower of those in each method unless it says otherwise. That second search mostly began by drawing two metals together as the O between them made way. It had no learned potential, hops or settling, so how fast its form arises is unknown, and charge 0 wasn't started from it. A formation energy has the Fermi level at the conduction edge, counts O from ½O₂ and H from ½H₂ at rest, and has Kumagai and Oba's correction for a charge's images. A level (q/q′) is the Fermi level at which those charges tie. Levels are counted from the same method's conduction edge in the perfect cell, with its atoms at rest, so a negative one is in the gap and a positive one in the band. That edge is at Γ, from a 2×2×2 mesh. Electrons that spread over more than a quarter of the atoms are the band's, and give no value. Atoms' shares and charges, lengths and harmonic wavenumbers are r²SCAN's. A free energy adds the ideal gas and three modes for each atom that comes or goes, and no other change in the film's vibrations or edges. To see whether the glass itself had relaxed, each full shell's form was undone, with any missing O put back in the best of up to 25 holes. A form one hop away wasn't, and may include such a gain. It's the end of one of the lowest few hops, and others may end lower. In, Ga and Zn count as bonded to O within 2.65, 2.35 and 2.5 Å, and to H within 2.45, 2.2 and 2.25. A bond to O is broken or made if it passes that by 0.15 Å on both sides. Coordinates are in Å from the O, the vacant site, the H or the middle of two H.", "film's_making": "The film is modelled by 8 cubic, periodic and stoichiometric cells of 180 atoms, with no surface and no hydrogen of their own. A learned potential cooled each from a melt, at 10 K/ps from 1,900 to 700 K, at no pressure. r²SCAN relaxed the cells to zero pressure, though a cube keeps a shear stress of about 1 GPa, and aged them: it put a vacancy (neutral, and +2) or a proton at each O, or a hydride beside each metal atom, relaxed, undid that and relaxed again, and kept any form that was over 0.04 eV lower with no O–O or metal–metal bond. A wider search can still find lower ones. A sputtered or ALD film isn't made so, and its structure may differ.", "known_errors": "At 34 sites r²SCAN's search was repeated with twice the effort and another seed. Of their 60 forms, 49 kept their energy within 0.05 eV. Seven came out lower, by up to 0.4 eV (about 30% of r²SCAN's gap), and four higher, by up to 0.75. Forms in five compositions were relaxed again in cells eight times as large, in r²SCAN at the lower cutoff and with no new search. Some bare vacancies then gave their electrons to the band, and fell by 0.4 to 1.5 eV (30% of r²SCAN's gap or more), so the small cell can hold forms that a film wouldn't. They were all three neutral ones whose filled level lay within 0.3 eV of the conduction edge, three of 13 from there to 0.7, and seven of nine at +1 within 0.6, but none of 13 deeper forms. With electrons kept at the defect, 39 levels moved by 0.05 eV (root mean square; 4% of that gap), and 81 formation energies by 0.06, but 20 others, in which more than five atoms move over 0.5 Å, by 0.18 (15%). At the same structures, 16 r²SCAN levels differed in VASP by 0.04 eV, and 40 formation energies by 0.07 (root mean squares; 3 and 5% of the gap). From each method's conduction edge, 29 levels lay on average 0.57 eV higher in r²SCAN than in the RPA with G₀W₀'s edge, and 0.40 higher in HSE06 (19 and 14% of G₀W₀'s gap). DD-PBE0's and HISS's differed from the RPA's by 2 and 5% of it (root mean squares), though their gaps are 17% wider. Those tests were made before the hydroxyl was searched at −1. With about twice the starts its energy stayed within 0.05 eV at 17 of 24 sites, fell at six, by up to 0.3 eV (about 25% of r²SCAN's gap), and rose at one, by 0.4. A site then also starts from the whole cell's other minima, which lowered about one in eight, by a median of 0.3 eV and up to 1.2. Others may be missed by as much. In cells eight times as large, 20 forms with two electrons trapped beside one H were relaxed again too. Five of the nine whose filled level lay over r²SCAN's conduction edge or within 0.3 eV of it gave them to the band, but none of 11 deeper ones. With their electrons kept, their levels moved by 0.05 eV (root mean square; 3% of r²SCAN's gap). With the hydroxyl, 13 r²SCAN levels differed in VASP by 0.02 eV (2% of the gap), and 11 lay on average 0.57 eV over the RPA's, HSE06's 0.36 over, DD-PBE0's 0.04 under and HISS's 0.06 over (19, 12, 1 and 2% of G₀W₀'s gap). The correction for images puts its whole charge at the H, which by a model of two point charges lowers its level by about 0.02 eV.", "lab_check": "We found no measured thermodynamic level or formation energy of this defect in an amorphous film, so those and their trends with composition are unchecked. r²SCAN and HSE06 make H a shallow donor in crystalline ZnO, In₂O₃ and β-Ga₂O₃, as H or muonium is observed to be, while DD-PBE0 and HISS put its (+1/−1) level 0.3 eV under β-Ga₂O₃'s conduction edge. In dense amorphous InGaZnO₄ each method makes the lowest H⁺ stabler than the lowest H⁻ up to the conduction edge, in all eight cells, and in HSE06 no neutral atom was stable at any of 58 sites, as measured carriers and muons imply. A hydroxyl beside two trapped electrons, which was searched after that check, is stabler than the cell's lowest H⁺ at the edge in one of them in DD-PBE0 and HISS, and in none in r²SCAN or HSE06. With no bar set, H⁻'s filled level there (at the 50 or so sites where it stood out from the valence band) was on average 27% shallower in HSE06 than a measured state that grows with H but may be OH's, and 3 to 6% deeper in HISS and DD-PBE0. Five of hydrogen's harmonic wavenumbers in crystalline ZnO and In₂O₃ were 5.3% from measured ones in r²SCAN (root mean square, with the stretches' anharmonicity taken out), which just misses our bar of 5%. HSE06's gap of amorphous InGaZnO₄ is 21% under measured ones, and DD-PBE0's and HISS's are 8 to 9% over.", "cell": {"atoms": "In12 Ga60 O108", "side_Å": 12.98, "film's_density_g/cm³": 5.5}, "site": "cell 8, site 131, an O that was chosen at random, apart from its cell's others", "cell's_gap_eV": {"r²SCAN": 1.92, "HSE06": 3.04, "DD-PBE0": 4.22, "HISS": 4.04, "HSE06, relaxed": 3.08}, "calculated_static_permittivity_in_the_correction": 11.8, "charges": [{"charge": "+1", "starting_structures": "59, of which 9 went to another place or bonding", "hydrogen_is": "a hydroxyl", "hydrogen": [{"nearest_O_Å": 0.991, "next_O_Å": 1.68, "between_those_O_Å": 2.62, "nearest_O's_metals": "Ga at 2.02 Å (5 O), Ga at 2.15 Å (5 O), In at 2.32 Å (6 O)", "Bader_charge_e": 0.63}], "from_the_chosen_site_Å": 1.84, "film's_change": {"furthest_move": "Ga by 0.95 Å", "move_over_0.5_Å": "2 Ga and 1 O", "bonds_broken": "2 Ga–O", "bonds_made": "1 In–O and 2 Ga–O"}, "atoms_within_3.5_Å_xyz": "H 0.00 0.00 0.00; O -0.89 -0.40 0.18; O 1.60 0.03 -0.52; Ga -1.47 -1.25 -1.56; Ga -1.80 0.66 1.81; In -0.52 -2.44 1.21; Ga 2.39 -1.44 0.32; Ga 1.44 0.13 -2.44; O 0.08 -1.26 -2.63; O 1.47 -1.90 1.80; O -2.19 2.08 0.65; Ga 2.66 1.61 -0.24; O 0.31 1.67 -2.63; O -2.34 0.32 -2.12; O -1.41 -1.04 2.68; O -0.51 1.73 2.66; O -1.75 -2.77 -0.50; O 1.51 3.06 -0.27", "H's_wavenumbers_cm⁻¹": [3214, 1104, 928], "formation_energy_eV": {"r²SCAN": -0.4, "HSE06": -0.16, "DD-PBE0": 0.32, "HISS": 0.21, "HSE06, relaxed": -0.13}, "of_which_the_images'_correction_in_r²SCAN_eV": 0.05}, {"charge": "0", "searched_without": "any start from the hydroxyl beside trapped electrons, which with one electron may be a form too, and the lowest", "starting_structures": "2, of which 1 trapped their charge elsewhere in the film and 1 gave electrons to the conduction band", "no_form": "r²SCAN found none here, and the hybrids weren't tried."}, {"charge": "−1", "searched_as": "H⁻ on metal", "starting_structures": "45, of which 13 went to another place or bonding", "hydrogen_is": "H on metal", "hydrogen": [{"nearest_O_Å": 2.192, "its_metals": "Ga at 1.52 Å (3 O), In at 2.30 Å (6 O)", "Bader_charge_e": -0.39}], "from_the_chosen_site_Å": 2.53, "film's_change": {"furthest_move": "O by 1.63 Å", "move_over_0.5_Å": "2 O", "bonds_broken": "1 In–O and 1 Ga–O", "bonds_made": "3 In–O and 1 Ga–O"}, "atoms_within_3.5_Å_xyz": "H 0.00 0.00 0.00; Ga 0.82 0.15 -1.27; O -0.96 -1.21 1.56; In -2.07 -0.98 -0.19; Ga 0.79 -0.63 2.12; O -0.21 1.09 2.35; O -2.15 0.96 -1.26; O 0.39 1.62 -2.26; O 2.63 0.04 -1.02; O 0.98 -1.15 -2.61; O -0.59 -2.84 -0.84; O 2.55 0.11 2.00; O 1.41 -2.47 1.60; O -3.09 0.61 1.18; O 1.58 3.03 -0.03; Ga -2.73 2.11 0.06; Ga -1.94 0.59 2.80", "H's_wavenumbers_cm⁻¹": [2116, 702, 556], "formation_energy_eV": {"r²SCAN": 0.65, "HSE06": 0.52, "DD-PBE0": 0.01, "HISS": 0.14, "HSE06, relaxed": 0.49}, "of_which_the_images'_correction_in_r²SCAN_eV": 0.13, "to_add_for_a_free_energy_eV": {"for its H, against 0.05 bar of H₂": {"100 °C": 0.32}}}, {"charge": "−1", "searched_as": "a hydroxyl beside two trapped electrons", "starting_structures": "87, of which 11 gave electrons to the conduction band, 19 went to another place or bonding and 3 trapped their charge elsewhere in the film", "hydrogen_is": "a hydroxyl", "hydrogen": [{"nearest_O_Å": 1.005, "next_O_Å": 1.54, "between_those_O_Å": 2.53, "nearest_O's_metals": "Ga at 1.91 Å (4 O), Ga at 2.03 Å (5 O)", "Bader_charge_e": 0.64}], "trapped_electrons": {"of_the_highest_filled_level": "Ga with 3 O has 26% (and gains 0.80 e), In with 5 O has 13% (and gains 0.34 e)", "closest_of_those_metals": "Ga–In at 2.63 Å, against 3.24 in the perfect film"}, "from_the_chosen_site_Å": 1.63, "film's_change": {"furthest_move": "O by 1.66 Å", "move_over_0.5_Å": "3 O", "bonds_broken": "2 In–O and 1 Ga–O", "bonds_made": "3 In–O and 1 Ga–O"}, "atoms_within_3.5_Å_xyz": "H 0.00 0.00 0.00; O -0.99 -0.11 0.15; O 1.49 -0.12 -0.37; Ga -1.49 0.54 1.87; Ga -1.58 -1.34 -1.36; Ga 1.29 -0.04 -2.24; Ga 1.88 -1.75 0.56; O -0.07 -1.41 -2.44; O 0.17 1.49 -2.40; Ga 2.52 1.41 0.01; In -0.41 -2.70 1.45; O 1.30 2.81 0.04; O -2.50 0.18 -2.03; In -2.52 1.90 -0.95; O -1.74 -2.81 -0.28; O -0.49 1.75 2.78; O -2.59 1.83 1.10; O -1.66 -1.08 2.76", "H's_wavenumbers_cm⁻¹": [2890, 1278, 924], "trapped_electrons'_Kohn–Sham_level_eV": {"r²SCAN": -1.1, "HSE06": -1.81, "DD-PBE0": -2.87, "HISS": -2.45, "HSE06, relaxed": -1.85}, "formation_energy_eV": {"r²SCAN": 0.16, "HSE06": -0.02, "DD-PBE0": -0.48, "HISS": -0.2, "HSE06, relaxed": -0.05}, "of_which_the_images'_correction_in_r²SCAN_eV": 0.12, "to_add_for_a_free_energy_eV": {"for its H, against 0.05 bar of H₂": {"100 °C": 0.43}}, "relaxed_at_+1,_in_r²SCAN_at_the_lower_cutoff": {"over_the_form_given_at_+1_eV": 0.37, "film's_furthest_atom_from_its_first_place_Å": 1.76}}], "level_(+1/−1)_from_the_conduction_edge_eV": {"r²SCAN": 0.28, "HSE06": 0.07, "DD-PBE0": -0.4, "HISS": -0.21, "HSE06, relaxed": 0.04}, "that_level_with_each_form_at_−1_eV": {"searched as H⁻ on metal": {"r²SCAN": 0.53, "HSE06": 0.34, "DD-PBE0": -0.15, "HISS": -0.03, "HSE06, relaxed": 0.31}, "searched as a hydroxyl beside two trapped electrons": {"r²SCAN": 0.28, "HSE06": 0.07, "DD-PBE0": -0.4, "HISS": -0.21, "HSE06, relaxed": 0.04}}, "stable_charge_at_the_conduction_edge,_before_any_hop": {"r²SCAN": "+1", "HSE06": "+1", "DD-PBE0": "−1", "HISS": "−1", "HSE06, relaxed": "+1"}, "those_methods_agree_on_it": false, "notes": ["At charge +1, the film doesn't go back once the defect is undone, but in r²SCAN stays 0.07 eV over where it began.", "In the first form at −1, the film doesn't go back once the defect is undone, but in r²SCAN stays 0.26 eV over where it began.", "In the second form at −1, the film doesn't go back once the defect is undone, but in r²SCAN stays 0.26 eV over where it began."], "note_on_the_runs": "A run of rough relaxations has up to four, with the time of all and the steps of the longest.", "run_times": ["rough r²SCAN relaxations of a search, in our DFT code, 20 runs (180 to 181 atoms): 34 to 623 s each on 8 vCPUs (AMD EPYC).", "relaxations with a learned potential, and not DFT, 2 runs (181 atoms): 7 s each on one shared H100.", "rough r²SCAN relaxations of a search, in our DFT code, 39 runs (180 to 181 atoms): 73 to 2,415 s each on 4 vCPUs (AMD EPYC, Intel Xeon).", "r²SCAN relaxation and single point, in our DFT code, 7 runs (180 to 181 atoms): 178 to 702 s each on 8 vCPUs (AMD EPYC, Intel Xeon).", "single points in HSE06, DD-PBE0, HISS, with the search for lower states, in our DFT code, 4 runs (180 to 181 atoms): 41 to 57 s each on one H100.", "HSE06 relaxation and single point, in our DFT code, 4 runs (180 to 181 atoms): 24 to 32 s each on one H100.", "r²SCAN force constants by finite differences, in our DFT code, 3 runs (181 atoms): 181 to 1,896 s each on 8 vCPUs (AMD EPYC, Intel Xeon).", "the molecule H₂ in each method, in our DFT code (2 atoms): 52 s on one H200.", "single points in r²SCAN, HSE06, DD-PBE0, HISS, with the search for lower states, in our DFT code (180 atoms): 133 s on one H100.", "single points in HSE06, with the search for lower states, in our DFT code (180 atoms): 40 s on one H100."]}